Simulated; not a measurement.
{"formula": "Sc4IrZn3", "space_group": "P4/mmm", "property": "plasma frequency and Fermi velocity", "method": {"name": "r²SCAN", "program": "The DFT code and BoltzTraP2 26.3.1", "known_error": "In our tests on 28 metals, its plasma frequencies missed the measured ones by 13% in the median and were mostly too high, most of all in the magnets Fe and FeSn, at 1.7 and 2.6 times the measured."}, "notes": ["BoltzTraP2 interpolated the bands from 356 irreducible k-points. The sums over the Fermi surface are at 300 K, without spin–orbit coupling. The plasma frequency is Drude's, unscreened. All electrons are taken to have one mean free path λ, which isn't calculated. Correlations that make electrons heavier are left out."], "structure": {"cell": {"a": 4.647, "c": 6.616}, "sites": [["Sc", "4i", 0, 0.5, 0.2426], ["Ir", "1a", 0, 0, 0], ["Zn", "1b", 0, 0, 0.5], ["Zn", "1c", 0.5, 0.5, 0], ["Zn", "1d", 0.5, 0.5, 0.5]], "relaxed_in": "r²SCAN", "starting_structure": "a calculated one from the Alexandria database"}, "values": {"plasma_frequency_eV": 3.49, "rms_fermi_velocity_1e5_m_per_s": 3.6, "resistivity_times_mean_free_path_1e-16_ohm_m2": 15.4, "lowest_plasma_frequency_eV": 3.44, "highest_plasma_frequency_eV": 3.52, "resistivity_times_mean_free_path_along_best_axis_1e-16_ohm_m2": 14.8, "resistivity_times_mean_free_path_along_worst_axis_1e-16_ohm_m2": 16.7}, "ground_state": {"method": "r²SCAN", "program": "dft", "energy_above_hull_meV_per_atom": 1, "magnetic_order": "none"}, "notes_on_the_results": {"notes": ["The plasma frequency is 3.52 eV in the ab plane and 3.44 along c, with a root mean square of 3.49. On their own k-mesh, these sums have 0.64 states per eV and atom at the Fermi level.", "The resistivity times λ is 14.8 × 10⁻¹⁶ Ω m² in the ab plane and 16.7 along c, with a harmonic mean of 15.4."]}, "run_times": {"this_property": ["r²SCAN single point with band energies, 2 runs (8 atoms, 294 k-points): 12 s (bands at 60 k-points) and 13 s (bands at 144 k-points) on 4 vCPUs (AMD EPYC).", "r²SCAN single point with band energies, 3 runs (8 atoms, 294 k-points): from 8 s (bands at 320 k-points) to 11 s (bands at 356 k-points) on 16 vCPUs (AMD EPYC), summing to 29 s.", "BoltzTraP2, band interpolation and Boltzmann transport, 3 runs (8 atoms, 6 bands): from 3 s (60 irreducible k-points) to 4 s (356 irreducible k-points) on 4 vCPUs (AMD EPYC), summing to 11 s.", "Together these used 10 vCPU-minutes."]}}